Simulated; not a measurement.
{"formula": "CsAu2SbSe4", "space_group": "I222", "property": "relaxed structure and formation energy", "method": {"name": "r²SCAN+rVV10", "program": "our DFT code"}, "notes": ["A learned potential took the relaxation's first steps, and DFT finished it. No distortion of lower symmetry was looked for, except any that an order of spins or orbitals brings, so the crystal may be unstable against one.", "The values with spin–orbit coupling rest on a further run, with no atom moved. All the others leave it out. In our tests on six compounds, our DFT code and VASP differed by 0.01 eV per atom on average in the coupling's effect on the formation energy.", "The hull is built from a list of measured and predicted phases of these elements, in the same method. Most of those were relaxed by a learned potential and then loosely by DFT, which in a few left the potential's cell as it was.", "In our tests the cohesive energies of 22 transition metals missed by 0.4 eV per atom on average, and a compound carries its elements' errors in proportion.", "The formation energy is relative to bcc Cs, fcc Au, rhombohedral Sb and trigonal Se.", "Our list of phases has no other structure of this formula, so none was compared.", "Without spin–orbit coupling, a narrow gap in r²SCAN+rVV10 of a compound of Sb, Te, Hg or Tl can be too wide as well as too narrow."], "values": {"formation_energy_eV_per_atom": -0.409, "energy_above_hull_meV_per_atom": 60, "cohesive_energy_eV_per_atom": 3.16, "band_gap_eV": 1.07, "gap_is_direct": true, "least_direct_gap_eV": 1.07, "density_g_per_cm3": 6.17, "volume_Å3_per_atom": 32.42, "magnetic_order": "none", "formation_energy_with_spin_orbit_eV_per_atom": -0.396, "band_gap_with_spin_orbit_eV": 1.03, "least_direct_gap_with_spin_orbit_eV": 1.03, "dimensions_of_bonding": 3, "is_polar": false, "nearest_neighbours_Å": {"Au–Se": 2.43, "Sb–Se": 2.52, "Cs–Se": 3.69}, "neighbours": {"Cs": "8 Se (4 at 3.69 and 4 at 3.72 Å)", "Au": "2 Se at 2.43 Å (178° apart) and 1 Au at 3.06 Å [2 more Se at 3.49 Å]", "Sb": "4 Se at 2.52 Å [SbSe₄ tetrahedron]", "Se": "1 Au at 2.43 Å, 1 Sb at 2.52 Å (Au–Se–Sb 95°) and 2 Cs at 3.69 and 3.72 Å"}, "shortest_distances_of_other_pairs_Å": {"Au–Sb": 3.64}, "lowest_mixture_of_other_formulas": [{"formula": "CsSb2Se4", "space_group": "P-1", "share_of_atoms": 0.438, "formation_energy_eV_per_atom": -0.615, "structure_is_from": "the Materials Project"}, {"formula": "AuSe", "space_group": "C2/m", "share_of_atoms": 0.25, "formation_energy_eV_per_atom": -0.088, "structure_is_from": "the Materials Project"}, {"formula": "CsAu3Se2", "space_group": "P-3m1", "share_of_atoms": 0.188, "formation_energy_eV_per_atom": -0.477, "structure_is_from": "the Materials Project"}, {"formula": "CsAuSe2", "space_group": "P4/mbm", "share_of_atoms": 0.125, "formation_energy_eV_per_atom": -0.714, "structure_is_by_analogy": true}], "energy_above_that_mixture_meV_per_atom": 60}, "structure": {"cell": {"a": 6.604, "b": 8.554, "c": 9.182}, "sites": [["Cs", "2a", 0, 0, 0], ["Au", "4j", 0, 0.5, 0.1666], ["Sb", "2c", 0, 0, 0.5], ["Se", "8k", 0.2103, 0.1746, 0.3383]], "relaxed_in": "r²SCAN+rVV10", "before_relaxation": {"source": "a calculated one from the Alexandria database", "space_group": "I222", "cell": {"a": 6.729, "b": 8.863, "c": 9.642}, "sites": [["Cs", "2a", 0, 0, 0], ["Au", "4j", 0, 0.5, 0.1598], ["Sb", "2c", 0, 0, 0.5], ["Se", "8k", 0.2101, 0.1677, 0.3416]]}}, "notes_on_the_results": {"notes": ["No moments survive from a start with parallel spins.", "The band gap is direct, at the zone-boundary point k = (0, 0, 1). Here k is in the reciprocal axes of the conventional cell."], "on_the_method": {"known_error": "On compounds with a large volume per atom in our tests, it missed measured formation enthalpies by 0.06 eV per atom and volumes by 1.7% on average. Its competing phases and elements may have used any of our builds. Put on one zero, their energies agreed within 0.13 meV per atom in nine of ten, but about one magnetic run in fifty ended in another state."}}, "run_times": {"relaxation_and_ground_state": ["The learned potential PET-MAD, first guess at the structure, which DFT may not use (8 atoms): 11 s on 4 vCPUs (Intel Xeon).", "Our DFT code, r²SCAN+rVV10 single point, 3 runs (8 atoms): from 9 s (3×3×3 k-mesh) to 20 s (144 k-points) on 4 vCPUs (Intel Xeon), summing to 45 s.", "Our DFT code, r²SCAN+rVV10 relaxation (8 atoms, 45 k-points, 6 steps): 17 s on 4 vCPUs (Intel Xeon).", "Our DFT code, r²SCAN+rVV10 single point with band energies, 2 runs (8 atoms, 45 k-points): 11 s (bands at 4 k-points) and 25 s (bands at 51 k-points) on 4 vCPUs (Intel Xeon).", "Our DFT code, r²SCAN+rVV10+SOC single point with band energies (8 atoms, 3×3×3 k-mesh, bands at 9 k-points): 13 s on 16 vCPUs (Intel Xeon).", "Together these used 11 vCPU-minutes."]}}